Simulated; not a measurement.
{"fragment": "CH2NCH", "formula": "C2H3N", "covered_by": "Si*, 12 in the cell, or 7.6 a nm²", "face": "IrSi(011)", "about": "Part of a network of reactions for the thermal atomic layer deposition of IrSi on itself. The slab was cut from the crystal at rev-vdW-DF2's lattice (a = 5.556, b = 3.295, c = 6.265 Å), and is 7.4 Å thick, with its lowest 50% of atoms held and Si outermost. In rev-vdW-DF2 it had the lowest surface energy, by only 1 to 3%, of 38 endings of 9 low-index faces that aren't polar, each in its smallest cell, at chemical potentials midway between those of the film's equilibria with its two neighbouring solids. In rev-vdW-DF2's tests of this slab with Cl, CO and an adatom, a finer k-mesh than the energies' moved an energy of adsorption by up to 0.03 eV (1.6%), and more held layers by 0.07 eV (4.1%), where the percentages are of those energies' mean size.", "method": "Plane-wave PAW DFT in our DFT code. rev-vdW-DF2 made the structures and vibrations, from starts that learned potentials proposed, and r²SCAN+rVV10, optB88-vdW and RPBE are single points on those structures. optB88-vdW is close kin to rev-vdW-DF2, so their agreement shows little. RPBE has no dispersion, so it binds large fragments too weakly, to the slab and to each other. A star marks what is adsorbed. Energies are electronic, with no zero-point energy unless they say so. PET-MAD ran with D3 dispersion. The slab is Ir48Si48, with its lowest 48 atoms held, in a cell of 1.57 nm² by 25 Å, with a dipole correction. Its k-mesh is 2×2 shifted for structures and 2×2 shifted for energies, which are extrapolated from a Gaussian smearing of 0.2 eV. Each energy had a search for lower electronic states. rev-vdW-DF2's also tested for a magnet, and the other methods have spin only where it found one. In a bond or a structure the slab's atoms are marked (s) and the layer's (l), and z is from the slab's highest atom under the layer alone. Atoms count as bonded within 1.22 times the sum of their covalent radii plus 0.1 Å, and hollows of different stacking aren't told apart. Wavenumbers are with the slab held still, so by the reduced mass the stretch of a bond to one of its atoms is too low, by up to about half where that atom is much the lighter. The layer is held still too, so the stretch of a heavy atom's bond to one of its light atoms can be several times too low. The layer serves as the surface. Its atoms stay near their places in the lowest arrangement found in which all touch the slab, and none of the slab's moves by over about 1.8 Å. Each energy is taken against that layer alone. Whatever the equation names is added to the whole layer. Whether such a layer would form, or last at a process's temperature, isn't tested here.", "the_layer_alone_in_rev-vdW-DF2": {"copies_by_their_bonds": {"Si to 2 Ir and 1 Si": 8, "Si to 2 Ir": 4}, "contacts_of_bonding_length_between_copies": {"Si–Si": 12}}, "known_errors": ["Against 9 binding energies of H, O and small molecules on Ru, Rh and Ir, derived from measurements, the mean absolute error was 0.33 eV (29% of the mean size) in rev-vdW-DF2, 0.49 (43%) in r²SCAN+rVV10, 0.33 (29%) in optB88-vdW and 0.29 (25%) in RPBE. In rev-vdW-DF2, all of them were too strong. RPBE's error is mostly that of NH₃ and two alkanes, which it binds too weakly or not at all. In rev-vdW-DF2, 7 differences between them of over 0.2 eV (0.61 on average) were 25% off, and 100% had the right sign. So rev-vdW-DF2 missed our pass mark (0.2 eV and 25%, with differences under 50% off and 85% right in sign). Trends between faces are barely tested. No measured case had a halogen, a precursor or a large ligand, or was on Mo or a compound.", "That check is of clean faces. Among spectators only two values were checked, water's binding among O on Ru and CO's barrier to burning among O on Rh (with 0.44 of a layer, against the measured 0.5), and the mean absolute error was 0.18 eV (20% of the mean size) in rev-vdW-DF2, 0.33 (37%) in r²SCAN+rVV10, 0.18 (21%) in optB88-vdW and 0.27 (30%) in RPBE. These are too few for a pass.", "A lower arrangement may exist. A fragment that is no step's reactant has seldom had such a start.", "Of 161 random states and tops on covered faces, a search twice as long from another seed found one lower by over 0.1 eV for 29 (18%), by 1.12 eV at most, and only a higher one for 25. It found one for 1 of the 2 that had none.", "In 14 random cases with no spin in the narrower cells, VASP's r²SCAN+rVV10 gave the saddles' heights over their two ends within 0.008 eV of this program's on average (1.0% of their mean size), and 0.04 eV at worst."], "search": "The learned potential PET-MAD relaxed 112 starts, and then 64 changes to the lowest. Another learned potential relaxed the lowest again, with more starts. DFT relaxed 5 of the proposed structures.", "reaction": "2 CH4(g) + NH3(g) → CH2NCH* + 4 H2(g)", "its_energy_eV": {"covered": {"rev-vdW-DF2": 1.5, "r²SCAN+rVV10": 1.63, "optB88-vdW": 1.39, "RPBE": 2.59, "range": "1.20 eV, 68% of their mean size (0.24 eV without RPBE)", "signs": "agree"}, "clean": {"rev-vdW-DF2": 2.55, "r²SCAN+rVV10": 2.78, "optB88-vdW": 2.53, "RPBE": 3.46}}, "rise_from_the_clean_face_eV": {"rev-vdW-DF2": -1.05, "r²SCAN+rVV10": -1.16, "optB88-vdW": -1.14, "RPBE": -0.86, "range": "0.30 eV, 29% of their mean size (0.11 eV without RPBE)", "signs": "agree"}, "in_rev-vdW-DF2": {"bonded": "C to 2 Si; N to 1 Si", "bonded_on_the_clean_face": "C to 1 Ir; C to 1 Si", "bonds_to_the_slab_Å": {"C1–Si(l)": [1.97, 1.98], "N3–Si(s)": [1.9]}, "own_bonds_Å": {"C1–H2": 1.1, "C1–N3": 1.45, "N3–C4": 1.3, "C4–H5": 1.09, "C4–H6": 1.09}, "bader_charge_e": -1.45, "bader_charges_e": {"C1": -0.81, "H2": 0.04, "N3": -1.41, "C4": 0.57, "H5": 0.09, "H6": 0.07}, "work_function_eV": {"the_layer_alone": 4.72, "with_it": 4.23}, "structure_Å": "C1 0.00 0.00 1.90; H2 -0.24 0.17 2.96; N3 1.22 -0.76 1.75; C4 1.96 -1.16 2.73; H5 2.89 -1.70 2.52; H6 1.65 -0.95 3.76; Si(l) 0.42 1.68 0.95; Si(l) -1.38 -1.07 0.97; Si(s) 1.57 -0.98 -0.11"}, "run_times": ["a search for a fragment's layers with the learned potential PET-MAD (132 atoms): 5,184 s on 16 vCPUs (AMD EPYC).", "anneals by molecular dynamics, and relaxations with a learned potential, and not DFT (108 atoms): 85 s on one shared H100.", "relaxations with a learned potential, and not DFT, 2 runs (108 to 114 atoms): 2 to 26 s each on one shared H100.", "rev-vdW-DF2 relaxation of a slab in our DFT code, 10 runs (108 to 114 atoms): 117 to 381 s each on 16 vCPUs (AMD EPYC, Intel Xeon).", "rev-vdW-DF2 single point on a slab in our DFT code, with a search for lower electronic states, 4 runs (108 to 114 atoms): 108 to 900 s each on 16 vCPUs (AMD EPYC, Intel Xeon).", "a search for a fragment's poses with the learned potential PET-MAD (114 atoms): 641 s on 16 vCPUs (Intel Xeon).", "r²SCAN+rVV10 single point on a slab in our DFT code, with a search for lower electronic states, 2 runs (108 to 114 atoms): 137 to 197 s each on 16 vCPUs (AMD EPYC).", "optB88-vdW single point on a slab in our DFT code, with a search for lower electronic states, 2 runs (108 to 114 atoms): 44 to 76 s each on 16 vCPUs (AMD EPYC).", "RPBE single point on a slab in our DFT code, with a search for lower electronic states, 2 runs (108 to 114 atoms): 56 to 99 s each on 16 vCPUs (AMD EPYC, Intel Xeon).", "rev-vdW-DF2 force constants of an adsorbate by finite differences in our DFT code (114 atoms): 1,138 s on 16 vCPUs (Intel Xeon)."]}